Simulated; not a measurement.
{"layers_of": "NiCp", "formula": "NiC5H5", "series": "Only the coverage changes.", "abbreviations": {"Cp": "cyclopentadienyl, C5H5"}, "face": "Ni₂Al₃(10-11)", "about": "Part of a network of reactions for the thermal atomic layer deposition of Ni2Al3 on itself. The slab was cut from the crystal at rev-vdW-DF2's lattice (a = 4.023, c = 4.895 Å), and is 8.5 Å thick, with its lowest 56% of atoms held and Al outermost. In rev-vdW-DF2 it had the lowest surface energy of 27 endings of 9 low-index faces that aren't polar, each in its smallest cell, at chemical potentials midway between those of the film's equilibria with its two neighbouring solids. In rev-vdW-DF2's tests of this slab with Cl, CO and an adatom, a finer k-mesh than the energies' moved an energy of adsorption by up to 0.01 eV (0.9%), a wider cell (where the site was the same) by 0.01 eV (0.9%), and more held layers by 0.04 eV (2.9%), where the percentages are of those energies' mean size.", "method": "Plane-wave PAW DFT in our DFT code. rev-vdW-DF2 made the structures and vibrations, from starts that learned potentials proposed, and r²SCAN+rVV10, optB88-vdW and RPBE are single points on those structures. optB88-vdW is close kin to rev-vdW-DF2, so their agreement shows little. RPBE has no dispersion, so it binds large fragments too weakly, to the slab and to each other. A star marks what is adsorbed. Energies are electronic, with no zero-point energy unless they say so. PET-MAD ran with D3 dispersion. The slab is Al96Ni48, with its lowest 80 atoms held, in a cell of 1.93 nm² by 27.5 Å, with a dipole correction. Its k-mesh is 2×2 shifted for structures and 3×3 for energies, which are extrapolated from a Gaussian smearing of 0.2 eV. Each energy had a search for lower electronic states. rev-vdW-DF2's also tested for a magnet, and the other methods have spin only where it found one. Each layer is the lowest that was found with every copy whole and touching the slab, and with no atom of the slab over about 1.8 Å from its site. It has to repeat with the cell, so an order that doesn't fit is missed. Copies may not come within bonding distance, of about 1.25 single bonds, except by metal, Si or B atoms, or as bare P. Nothing here tests a layer against breaking up, or against a compound of the film. The cell holds only a few copies, and some counts can't pack evenly in it. So where the binding jumps, and by how much, depends on the cell as well as on the ligand. ", "known_errors": ["Against 9 binding energies of H, O and small molecules on Ru, Rh and Ir, derived from measurements, the mean absolute error was 0.33 eV (29% of the mean size) in rev-vdW-DF2, 0.49 (43%) in r²SCAN+rVV10, 0.33 (29%) in optB88-vdW and 0.29 (25%) in RPBE. In rev-vdW-DF2, all of them were too strong. RPBE's error is mostly that of NH₃ and two alkanes, which it binds too weakly or not at all. In rev-vdW-DF2, 7 differences between them of over 0.2 eV (0.61 on average) were 25% off, and 100% had the right sign. So rev-vdW-DF2 missed our pass mark (0.2 eV and 25%, with differences under 50% off and 85% right in sign). Trends between faces are barely tested. No measured case had a halogen, a precursor or a large ligand, or was on Mo or a compound.", "Against the 7 densest layers seen in vacuum on Ru and Rh, the mean absolute error was 0.10 of a layer (17% of the mean size) in rev-vdW-DF2, 0.14 (23%) in r²SCAN+rVV10, 0.10 (17%) in optB88-vdW and 0.08 (14%) in RPBE. Ours end where one more molecule binds by under 30 kT, partly at assumed temperatures, and Cl's and Br's were 56% and 31% too dense in rev-vdW-DF2, though slow sticking may limit the measured ones. Against 2 measured falls of binding with coverage on Ru, the mean absolute error was 0.18 eV (41% of the mean size) in rev-vdW-DF2, 0.15 (34%) in r²SCAN+rVV10, 0.18 (40%) in optB88-vdW and 0.07 (16%) in RPBE. So rev-vdW-DF2 met our pass mark (20% in the layers, and 0.2 eV and 50% in the falls). No measured case was of a large ligand, or on Mo or a compound.", "For 42 random fragments and faces, a search twice as long from another seed differed by 0.010 eV a copy on average over 216 counts (4% of their mean change with coverage), and 0.24 at worst, where no atom of the slab had moved by over 0.8 Å. Where one had, it was 0.037 eV a copy on average over 69 counts (11% of their mean change with coverage), and 0.23 at worst.", "In 54 random cases with no spin in the narrower cells, VASP's r²SCAN+rVV10 gave the changes in a copy's mean energy with coverage within 0.011 eV of this program's on average (2.4% of their mean size), and 0.05 eV at worst."], "search": "At each count the learned potential PET-MAD began 64 to 96 relaxations, of ordered and random arrangements and of changes to the lowest. Another learned potential also ranked the lowest, with short anneals. DFT relaxed up to 4 of each count, and a lower one may exist.", "reaction": "Ni(solid) + 5 CH4(g) → Ni(Cp)* + 7.5 H2(g)", "how_to_read": "A further copy's energy is the mean for those added since the row before. Structures have z from the clean slab's highest atom, and leave out H. Distances between copies leave out H.", "clean_face_in_rev-vdW-DF2": {"sides_Å": [[14.46, 0.0], [-5.51, 13.37]], "repeats_of_its_smallest_cell": 8, "work_function_eV": 3.88, "highest_atoms_Å": "Ni 13.11 0.91 -1.29; Ni 7.00 2.58 -1.29; Ni 0.88 4.25 -1.29; Ni 9.23 5.92 -1.29; Ni 3.12 7.59 -1.29; Ni -2.99 9.26 -1.28; Ni 5.36 10.94 -1.29; Ni -0.75 12.61 -1.29; Ni 9.63 3.23 -1.21; Ni 3.52 4.90 -1.21; Ni -2.59 6.58 -1.21; Ni 5.76 8.25 -1.21; Ni -0.35 9.92 -1.21; Ni 8.00 11.59 -1.21; Ni 1.89 13.26 -1.21; Ni 1.28 1.56 -1.21; Al 11.39 2.06 0.00; Al 5.28 3.73 0.00; Al -0.84 5.39 0.00; Al 7.52 7.07 0.00; Al 1.41 8.75 0.00; Al 9.76 10.42 0.00; Al 3.64 12.09 0.00; Al 3.04 0.38 0.00; Al 11.02 4.72 -0.05; Al 4.92 6.39 -0.05; Al -1.19 8.06 -0.06; Al 7.16 9.73 -0.06; Al 1.04 11.41 -0.05; Al -5.07 13.08 -0.05; Al 8.79 1.38 -0.06; Al 2.68 3.05 -0.06; Al -0.49 2.75 0.00; Al 7.86 4.42 -0.01; Al 1.74 6.10 -0.01; Al 10.09 7.77 -0.01; Al 3.98 9.44 -0.01; Al -2.13 11.11 0.00; Al 6.22 12.78 -0.01; Al 5.61 1.08 -0.01"}, "layers": [{"copies": 1, "per_nm²": 0.5, "each_further_copy_eV": {"rev-vdW-DF2": 3.53, "r²SCAN+rVV10": 4.1, "optB88-vdW": 3.5, "RPBE": 4.66, "range": "1.16 eV, 29% of their mean size (0.60 eV without RPBE)", "signs": "agree"}, "in_rev-vdW-DF2": {"copies_by_their_bonds": {"Ni to 4 Al": 1}, "bonds_to_the_slab_Å": {"Ni–Al": "2.38 to 2.46"}, "mean_bader_charge_e": -1.77, "work_function_eV": 3.7, "largest_move_of_a_slab_atom_Å": 0.12, "structure_Å": "Ni 0.27 7.08 1.51; C 0.37 5.94 3.31; C 1.42 6.91 3.29; C 0.83 8.21 3.22; C -0.59 8.04 3.19; C -0.87 6.64 3.25"}}, {"copies": 2, "per_nm²": 1.0, "each_further_copy_eV": {"rev-vdW-DF2": 3.52, "r²SCAN+rVV10": 4.11, "optB88-vdW": 3.47, "RPBE": 4.69, "range": "1.22 eV, 31% of their mean size (0.64 eV without RPBE)", "signs": "agree"}, "mean_of_all_copies_eV": {"rev-vdW-DF2": 3.53, "r²SCAN+rVV10": 4.1, "optB88-vdW": 3.48, "RPBE": 4.67}, "in_rev-vdW-DF2": {"copies_by_their_bonds": {"Ni to 4 Al": 2}, "bonds_to_the_slab_Å": {"Ni–Al": "2.38 to 2.46"}, "to_the_nearest_other_copy_Å": "4.27", "mean_bader_charge_e": -1.78, "work_function_eV": 3.6, "largest_move_of_a_slab_atom_Å": 0.11, "structure_Å": "Ni 8.63 8.75 1.51; C 9.77 8.77 3.31; C 8.89 7.65 3.32; C 7.55 8.14 3.24; C 7.61 9.57 3.18; C 8.99 9.96 3.23; Ni 12.49 3.74 1.51; C 12.18 4.92 3.25; C 13.49 4.36 3.29; C 13.35 2.94 3.28; C 11.96 2.62 3.25; C 11.23 3.85 3.22"}}, {"copies": 3, "per_nm²": 1.6, "each_further_copy_eV": {"rev-vdW-DF2": 3.54, "r²SCAN+rVV10": 4.14, "optB88-vdW": 3.48, "RPBE": 4.73, "range": "1.25 eV, 31% of their mean size (0.66 eV without RPBE)", "signs": "agree"}, "mean_of_all_copies_eV": {"rev-vdW-DF2": 3.53, "r²SCAN+rVV10": 4.12, "optB88-vdW": 3.48, "RPBE": 4.69}, "in_rev-vdW-DF2": {"copies_by_their_bonds": {"Ni to 4 Al": 3}, "bonds_to_the_slab_Å": {"Ni–Al": "2.38 to 2.47"}, "to_the_nearest_other_copy_Å": "4.15 to 4.24", "mean_bader_charge_e": -1.78, "work_function_eV": 3.53, "largest_move_of_a_slab_atom_Å": 0.11, "structure_Å": "Ni 6.39 5.42 1.51; C 6.12 4.26 3.28; C 5.16 5.31 3.25; C 5.87 6.56 3.23; C 7.27 6.27 3.26; C 7.43 4.85 3.29; Ni 0.28 7.07 1.51; C 1.40 7.27 3.32; C 0.71 6.02 3.31; C -0.69 6.28 3.23; C -0.87 7.70 3.18; C 0.42 8.31 3.24; Ni 10.25 0.40 1.51; C 11.36 0.59 3.32; C 10.65 -0.65 3.32; C 9.25 -0.36 3.23; C 9.10 1.06 3.17; C 10.41 1.64 3.23"}}, {"copies": 4, "per_nm²": 2.1, "each_further_copy_eV": {"rev-vdW-DF2": 3.51, "r²SCAN+rVV10": 4.11, "optB88-vdW": 3.43, "RPBE": 4.75, "range": "1.32 eV, 33% of their mean size (0.68 eV without RPBE)", "signs": "agree"}, "mean_of_all_copies_eV": {"rev-vdW-DF2": 3.53, "r²SCAN+rVV10": 4.12, "optB88-vdW": 3.47, "RPBE": 4.7}, "in_rev-vdW-DF2": {"copies_by_their_bonds": {"Ni to 4 Al": 4}, "bonds_to_the_slab_Å": {"Ni–Al": "2.38 to 2.47"}, "to_the_nearest_other_copy_Å": "4.12 to 4.16", "mean_bader_charge_e": -1.79, "work_function_eV": 3.51, "largest_move_of_a_slab_atom_Å": 0.11, "structure_Å": "Ni 6.39 5.41 1.51; C 6.69 4.34 3.33; C 5.33 4.76 3.23; C 5.31 6.19 3.17; C 6.66 6.65 3.22; C 7.52 5.51 3.32; Ni 0.27 7.08 1.51; C 1.19 6.34 3.28; C -0.18 5.94 3.26; C -0.98 7.12 3.23; C -0.10 8.25 3.25; C 1.24 7.77 3.28; Ni 10.25 0.39 1.51; C 11.13 -0.39 3.29; C 9.75 -0.73 3.25; C 8.99 0.48 3.22; C 9.91 1.58 3.24; C 11.23 1.04 3.29; Ni -3.60 12.10 1.51; C -2.49 12.17 3.33; C -3.32 13.32 3.23; C -4.68 12.88 3.16; C -4.69 11.45 3.22; C -3.33 11.01 3.33"}}, {"copies": 5, "per_nm²": 2.6, "each_further_copy_eV": {"rev-vdW-DF2": 4.36, "r²SCAN+rVV10": 5.03, "optB88-vdW": 4.28, "RPBE": 6.12, "range": "1.84 eV, 37% of their mean size (0.75 eV without RPBE)", "signs": "agree"}, "mean_of_all_copies_eV": {"rev-vdW-DF2": 3.69, "r²SCAN+rVV10": 4.3, "optB88-vdW": 3.63, "RPBE": 4.99}, "in_rev-vdW-DF2": {"copies_by_their_bonds": {"Ni to 4 Al": 4, "Ni to 4 Al and 1 Ni": 1}, "bonds_to_the_slab_Å": {"Ni–Al": "2.38 to 2.55", "Ni–Ni": "2.66"}, "to_the_nearest_other_copy_Å": "3.34 to 3.75", "mean_bader_charge_e": -1.68, "work_function_eV": 3.55, "largest_move_of_a_slab_atom_Å": 0.22, "structure_Å": "Ni 2.60 10.56 1.56; C 3.76 10.26 3.37; C 3.80 11.64 2.98; C 2.46 12.13 2.99; C 1.59 11.07 3.39; C 2.41 9.92 3.63; Ni 9.72 3.16 1.38; C 10.06 4.37 3.10; C 8.66 4.07 2.98; C 8.52 2.64 3.05; C 9.82 2.08 3.23; C 10.77 3.14 3.26; Ni 4.12 2.08 1.52; C 3.46 0.99 3.24; C 4.83 1.37 3.42; C 4.90 2.80 3.38; C 3.58 3.30 3.18; C 2.69 2.19 3.09; Ni 8.60 8.78 1.52; C 9.58 9.01 3.42; C 8.85 10.19 3.11; C 7.47 9.83 2.97; C 7.36 8.42 3.21; C 8.66 7.92 3.49; Ni 0.18 6.94 1.53; C 0.42 5.53 3.15; C -0.97 5.69 2.85; C -1.31 7.06 3.06; C -0.13 7.74 3.49; C 0.94 6.79 3.54"}}, {"copies": 6, "per_nm²": 3.1, "each_further_copy_eV": {"rev-vdW-DF2": 4.8, "r²SCAN+rVV10": 5.49, "optB88-vdW": 4.71, "RPBE": 6.71, "range": "2.00 eV, 37% of their mean size (0.78 eV without RPBE)", "signs": "agree"}, "mean_of_all_copies_eV": {"rev-vdW-DF2": 3.88, "r²SCAN+rVV10": 4.5, "optB88-vdW": 3.81, "RPBE": 5.28}, "in_rev-vdW-DF2": {"copies_by_their_bonds": {"Ni to 4 Al": 4, "Ni to 4 Al and 1 Ni": 2}, "bonds_to_the_slab_Å": {"Ni–Al": "2.34 to 2.60", "Ni–Ni": "2.67"}, "to_the_nearest_other_copy_Å": "3.31 to 3.50", "mean_bader_charge_e": -1.61, "work_function_eV": 3.58, "largest_move_of_a_slab_atom_Å": 0.22, "structure_Å": "Ni 9.78 3.14 1.40; C 8.63 3.32 3.18; C 9.03 1.96 3.02; C 10.46 1.91 3.05; C 10.94 3.24 3.21; C 9.81 4.12 3.29; Ni -3.48 12.21 1.54; C -2.66 13.71 2.84; C -2.00 12.46 3.08; C -2.98 11.53 3.52; C -4.24 12.18 3.55; C -4.05 13.53 3.12; Ni 8.55 8.63 1.54; C 8.00 7.15 2.98; C 9.28 7.68 3.34; C 9.12 9.06 3.59; C 7.76 9.41 3.38; C 7.06 8.22 3.00; Ni 0.00 7.10 1.56; C -1.77 7.88 2.54; C -1.64 6.48 2.85; C -0.43 6.31 3.58; C 0.20 7.58 3.70; C -0.62 8.54 3.05; Ni 3.73 4.78 1.42; C 5.07 4.88 3.11; C 4.09 5.92 3.17; C 2.80 5.31 3.24; C 2.98 3.89 3.21; C 4.39 3.63 3.14; Ni 2.60 10.53 1.56; C 3.68 11.83 2.87; C 4.18 10.50 3.01; C 3.11 9.69 3.51; C 1.97 10.51 3.67; C 2.31 11.84 3.27"}}, {"copies": 7, "per_nm²": 3.6, "each_further_copy_eV": {"rev-vdW-DF2": 5.29, "r²SCAN+rVV10": 6.01, "optB88-vdW": 5.1, "RPBE": 7.12, "range": "2.02 eV, 34% of their mean size (0.91 eV without RPBE)", "signs": "agree"}, "mean_of_all_copies_eV": {"rev-vdW-DF2": 4.08, "r²SCAN+rVV10": 4.71, "optB88-vdW": 4.0, "RPBE": 5.54}, "in_rev-vdW-DF2": {"copies_by_their_bonds": {"Ni to 4 Al": 5, "Ni to 4 Al and 1 Ni": 2}, "bonds_to_the_slab_Å": {"Ni–Al": "2.30 to 2.63", "Ni–Ni": "2.63 to 2.67"}, "to_the_nearest_other_copy_Å": "3.16 to 3.39", "mean_bader_charge_e": -1.64, "work_function_eV": 3.79, "largest_move_of_a_slab_atom_Å": 0.23, "structure_Å": "Ni 8.40 8.60 1.57; C 7.09 7.43 2.83; C 8.37 7.43 3.46; C 8.69 8.77 3.79; C 7.63 9.61 3.35; C 6.64 8.78 2.76; Ni 2.60 10.59 1.54; C 1.81 11.78 3.15; C 3.14 12.21 2.84; C 4.03 11.12 3.07; C 3.25 10.01 3.53; C 1.89 10.42 3.58; Ni 4.20 2.32 1.58; C 5.20 3.63 2.94; C 3.85 4.06 2.76; C 2.99 3.04 3.26; C 3.81 2.00 3.78; C 5.17 2.35 3.57; Ni 0.17 7.00 1.54; C 0.70 5.82 3.25; C -0.67 5.59 2.92; C -1.35 6.84 3.04; C -0.41 7.82 3.45; C 0.87 7.19 3.57; Ni -3.39 11.93 1.58; C -1.86 12.31 3.04; C -1.76 10.95 2.61; C -2.99 10.30 2.94; C -3.83 11.25 3.59; C -3.13 12.49 3.66; Ni 9.70 3.19 1.34; C 9.98 2.21 3.23; C 10.88 3.31 3.13; C 10.11 4.50 2.95; C 8.73 4.14 2.94; C 8.65 2.71 3.10; Ni -1.37 0.94 1.34; C -1.88 0.09 4.11; C -0.89 -0.06 3.08; C -0.10 1.15 3.06; C -0.61 1.99 4.09; C -1.68 1.34 4.72"}}, {"copies": 8, "per_nm²": 4.1, "each_further_copy_eV": {"rev-vdW-DF2": 7.05, "r²SCAN+rVV10": 7.94, "optB88-vdW": 6.88, "RPBE": 8.92, "range": "2.04 eV, 27% of their mean size (1.06 eV without RPBE)", "signs": "agree"}, "mean_of_all_copies_eV": {"rev-vdW-DF2": 4.45, "r²SCAN+rVV10": 5.12, "optB88-vdW": 4.36, "RPBE": 5.96}, "in_rev-vdW-DF2": {"copies_by_their_bonds": {"Ni to 4 Al": 5, "Ni to 4 Al and 1 Ni": 3}, "bonds_to_the_slab_Å": {"Ni–Al": "2.31 to 2.56", "Ni–Ni": "2.63 to 2.74"}, "to_the_nearest_other_copy_Å": "2.51 to 3.46", "contacts_of_bonding_length_between_copies": {"Ni–Ni": 1}, "mean_bader_charge_e": -1.6, "work_function_eV": 4.06, "largest_move_of_a_slab_atom_Å": 0.25, "structure_Å": "Ni 7.47 -0.16 1.34; C 7.96 -1.22 3.13; C 8.66 0.02 3.11; C 7.70 1.07 3.04; C 6.39 0.47 3.03; C 6.57 -0.95 3.07; Ni 8.76 8.57 1.52; C 8.27 8.07 3.57; C 8.89 6.96 2.94; C 10.21 7.36 2.53; C 10.37 8.74 2.91; C 9.17 9.16 3.55; Ni 6.29 5.31 1.52; C 7.19 4.28 4.31; C 6.92 5.55 4.86; C 5.81 6.10 4.21; C 5.31 5.13 3.27; C 6.20 4.00 3.34; Ni 0.21 7.39 1.57; C -0.92 7.91 3.40; C -0.45 9.08 2.74; C 0.98 9.02 2.70; C 1.38 7.80 3.33; C 0.21 7.13 3.77; Ni -3.58 12.18 1.51; C -2.84 13.70 2.71; C -4.28 13.72 2.77; C -4.70 12.51 3.38; C -3.55 11.76 3.73; C -2.41 12.48 3.31; Ni 12.40 3.64 1.54; C 12.34 4.49 3.51; C 11.05 4.00 3.15; C 11.17 2.59 2.93; C 12.53 2.22 3.14; C 13.26 3.40 3.51; Ni 3.59 4.72 1.50; C 2.50 3.38 2.91; C 3.23 2.94 4.07; C 3.17 3.93 5.04; C 2.41 5.01 4.54; C 1.99 4.69 3.23; Ni 5.30 10.94 1.32; C 5.53 9.66 3.05; C 6.39 10.83 3.06; C 5.94 11.67 4.13; C 4.87 11.04 4.78; C 4.60 9.82 4.12"}}, {"copies": 9, "per_nm²": 4.7, "each_further_copy_eV": {"rev-vdW-DF2": 6.67, "r²SCAN+rVV10": 7.31, "optB88-vdW": 6.6, "RPBE": 9.15, "range": "2.55 eV, 34% of their mean size (0.71 eV without RPBE)", "signs": "agree"}, "mean_of_all_copies_eV": {"rev-vdW-DF2": 4.7, "r²SCAN+rVV10": 5.36, "optB88-vdW": 4.61, "RPBE": 6.32}, "in_rev-vdW-DF2": {"copies_by_their_bonds": {"Ni to 4 Al": 4, "Ni to 4 Al and 1 Ni": 3, "C to 1 Al; Ni to 4 Al": 2}, "bonds_to_the_slab_Å": {"C–Al": "2.20 to 2.50", "Ni–Al": "2.34 to 2.67", "Ni–Ni": "2.70 to 2.77"}, "to_the_nearest_other_copy_Å": "2.38 to 3.19", "contacts_of_bonding_length_between_copies": {"Ni–Ni": 1}, "mean_bader_charge_e": -1.55, "work_function_eV": 4.11, "largest_move_of_a_slab_atom_Å": 0.36, "structure_Å": "Ni 6.39 5.18 1.68; C 8.21 4.45 2.55; C 8.73 5.69 3.14; C 8.72 5.58 4.52; C 8.24 4.28 4.87; C 7.94 3.59 3.72; Ni 2.41 10.19 1.53; C 3.44 9.52 3.33; C 2.73 8.48 2.66; C 1.34 8.78 2.72; C 1.19 10.02 3.41; C 2.48 10.46 3.79; Ni 4.14 2.02 1.48; C 5.41 2.01 3.26; C 6.09 1.15 2.29; C 6.23 -0.14 2.95; C 5.68 -0.06 4.22; C 5.20 1.26 4.43; Ni 1.43 1.35 1.42; C 2.34 1.71 3.40; C 0.92 1.75 3.44; C 0.43 0.47 3.05; C 1.55 -0.34 2.72; C 2.74 0.41 2.95; Ni 12.61 4.08 1.56; C 13.97 4.68 3.20; C 12.93 3.94 3.82; C 11.69 4.57 3.53; C 11.95 5.72 2.74; C 13.37 5.79 2.55; Ni 8.57 8.93 1.51; C 9.13 10.00 3.32; C 8.15 10.71 2.58; C 6.97 9.90 2.50; C 7.24 8.68 3.20; C 8.56 8.76 3.70; Ni -3.11 9.34 1.34; C -2.04 9.16 3.08; C -1.91 10.59 3.38; C -2.40 10.83 4.65; C -2.80 9.57 5.22; C -2.59 8.57 4.29; Ni 10.35 0.38 1.56; C 10.22 -0.71 3.42; C 11.56 -0.30 3.21; C 11.58 1.12 3.12; C 10.24 1.58 3.29; C 9.40 0.45 3.48; Ni 3.72 4.93 1.40; C 3.26 5.56 3.33; C 3.48 4.67 4.43; C 4.83 4.64 4.75; C 5.53 5.51 3.88; C 4.57 6.13 3.02"}}], "denser_layers": "With 10 copies PET-MAD's relaxations left no such layer: two copies came within bonding distance (41 starts); a copy rose out of contact with the slab (21 starts); a copy broke up (2 starts). DFT didn't try that count. So the last row is where the search ended, and a real layer may saturate before or after it.", "unevenness": "In rev-vdW-DF2 these counts lie above patches of a thinner and a denser layer: 8 (0.19 eV a cell). Either the copies gather into islands, or the cell or the search missed a lower arrangement.", "whether_the_methods_agree_on_further_copies": {"margin_eV": 0.05, "on_each_member's_sign": {"agree": 9, "disagree": 0}, "on_each_pair's_order": {"agree": 29, "disagree": 2, "too_close_to_tell": 5}}, "run_times": ["a search for a fragment's layers with the learned potential PET-MAD (254 atoms): 10,385 s on 16 vCPUs (AMD EPYC).", "anneals by molecular dynamics, and relaxations with a learned potential, and not DFT, 9 runs (155 to 243 atoms): 45 to 88 s each on one shared H100.", "relaxations with a learned potential, and not DFT, 9 runs (155 to 243 atoms): 1 to 4 s each on one shared H100.", "rev-vdW-DF2 relaxation of a slab in our DFT code, 29 runs (144 to 221 atoms): 128 to 4,004 s each on 16 vCPUs (AMD EPYC, Intel Xeon).", "a run of our DFT code that needed more memory, 5 runs (155 to 199 atoms): 317 to 955 s each on 16 vCPUs (AMD EPYC, Intel Xeon).", "rev-vdW-DF2 single point on a slab in our DFT code, with a search for lower electronic states, 9 runs (155 to 243 atoms): 339 to 1,046 s each on 32 vCPUs (AMD EPYC, Intel Xeon).", "r²SCAN+rVV10 single point on a slab in our DFT code, with a search for lower electronic states, 6 runs (144 to 199 atoms): 380 to 740 s each on 16 vCPUs (AMD EPYC, Intel Xeon).", "optB88-vdW single point on a slab in our DFT code, with a search for lower electronic states, 6 runs (144 to 199 atoms): 102 to 405 s each on 16 vCPUs (AMD EPYC, Intel Xeon).", "RPBE single point on a slab in our DFT code, with a search for lower electronic states, 6 runs (144 to 199 atoms): 76 to 208 s each on 16 vCPUs (AMD EPYC, Intel Xeon).", "rev-vdW-DF2 single point on a slab in our DFT code, with a search for lower electronic states, 2 runs (144 atoms): 99 to 707 s each on 16 vCPUs (AMD EPYC, Intel Xeon).", "r²SCAN+rVV10 single point on a slab in our DFT code, with a search for lower electronic states, 4 runs (210 to 243 atoms): 291 to 446 s each on 32 vCPUs (AMD EPYC, Intel Xeon).", "optB88-vdW single point on a slab in our DFT code, with a search for lower electronic states, 4 runs (210 to 243 atoms): 79 to 236 s each on 32 vCPUs (AMD EPYC, Intel Xeon).", "RPBE single point on a slab in our DFT code, with a search for lower electronic states, 4 runs (210 to 243 atoms): 60 to 216 s each on 32 vCPUs (AMD EPYC, Intel Xeon).", "rev-vdW-DF2 relaxation of a slab in our DFT code, 8 runs (232 to 243 atoms): 345 to 770 s each on 32 vCPUs (AMD EPYC)."]}